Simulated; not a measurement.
{"formula": "Ta5Mo2", "space_group": "C2/m", "property": "optical response and colour of a metal", "method": {"name": "r²SCAN", "program": "dft", "known_error": "In our tests on 21 metals, its reflectance near 633 nm missed the measured one by 4 percentage points in the median, but by 19 to 28 in copper, TiN and AuAl₂, and in an earlier test by 38 in VN."}, "notes": ["The spectrum is that of independent particles, without local fields or spin–orbit coupling. The free electrons' damping isn't calculated, but taken as 0.1 eV. The transitions between bands are smeared by 0.1 eV, and their lifetimes, which would smooth peaks and dips, are left out.", "A reflectance is a flat surface's at normal incidence, and the colour is that of its mirror reflection in daylight. They and ε are means over polarisations. The film is free-standing and has that mean ε, and the sunlight is AM1.5G. The sphere is far smaller than the wavelength, and a value for a range is a mean over photon energy.", "The lowest plasmon is taken as the first energy at which ε₁ rises through zero with an ε₂ under 2, or under 5 if that zero is sharp. The strongest peak of energy loss can lie far higher. Over 8 eV ε₁ often grazes zero, so the plasmon can be many eV wide, and another zero could have counted. Its energy hasn't been tested against measurement."], "values": {"unscreened_plasma_energy_of_free_electrons_eV": 6.13, "least_unscreened_plasma_energy_over_polarisations_eV": 4.82, "polarisation_of_plasmon_and_onset": "in the direction in which the crystal conducts best", "lowest_plasmon_eV": 14.56, "interband_onset_eV": null, "reflectance_percent": {"450 nm": 51, "550 nm": 52, "633 nm": 54, "650 nm": 54}, "permittivity_at_633_nm": {"ε1": -0.38, "ε2": 20}, "interband_ε2": {"0.5 eV": 72, "0.75 eV": 47, "1 eV": 38, "1.25 eV": 30, "1.5 eV": 22, "2 eV": 19, "3 eV": 20, "5 eV": 17}, "plasmonic_quality_−ε1/ε2_at_633_nm": 0.02, "colour_CIELAB": {"L*": 77, "a*": 1, "b*": 2, "C*": 2}, "sunlight_absorbed_by_an_opaque_piece_percent": 36, "daylight_through_a_10_nm_film_percent": 22, "width_of_hyperbolic_range_eV": 0.0, "absorption_of_a_small_sphere_in_water_um2_per_um3": {"400 to 700 nm": 12, "700 to 1350 nm": 4.8}, "mean_interband_ε2_from_800_to_2500_nm": 39}, "structure": {"cell": {"a": 10.327, "b": 3.24, "c": 7.311, "beta": 98.87}, "sites": [["Ta", "2a", 0, 0, 0], ["Ta", "4i", 0.1358, 0, 0.4326], ["Ta", "4i", 0.2756, 0, 0.8487], ["Mo", "4i", 0.4295, 0, 0.2822]], "relaxed_in": "r²SCAN", "starting_structure": "a calculated one from the Alexandria database"}, "ground_state": {"method": "r²SCAN", "program": "dft", "energy_above_hull_meV_per_atom": 0, "magnetic_order": "none"}, "notes_on_the_results": {"notes": ["The DFT code found the electrons' ground state again for the spectrum, with its own PAW datasets, at the structure that an earlier build had relaxed. The spectrum's ε₁ includes, at each photon energy, the part from the empty bands above those that are summed, and from the atoms' cores where their datasets allow that.", "The free electrons' plasma energy is 6.13 eV (7.3 along b, 6.0 at 11° from c and 4.8 at 20° from a). The plasmon is given for light polarised in the direction in which the crystal conducts best. That polarisation's ε₁ first rises through zero at 1.95 eV, but with an ε₂ of 20 that is too damped to count as a plasmon. The lowest zero that is sharp, or has little loss, is the plasmon at 14.56 eV.", "For light polarised in the direction in which the crystal conducts best, the ε₂ of the transitions between bands is already over 1 at 0.3 eV, the lowest energy that is looked at, so no onset is given. A clear window, in which it stays under 1 just above the plasmon, is looked for only where the plasmon lies under 5 eV.", "At 633 nm, by axis, ε is −2.0 + 22i nearly perpendicular to the bc plane, 0.04 + 20i along b and 0.86 + 18i at 8° from c. Depending on the polarisation, the reflectance runs from 51 to 57%, a contrast of 5 points by the unrounded values.", "The absorption of a small sphere of it in water has no strong, clear peak between 0.5 and 5 eV, but rises to 31 μm² per μm³ by 5 eV. The sphere's plasmon needs ε₁ near −3.5 and a small ε₂.", "From 3.75 eV to 4.94 eV, ε₁ is negative for one polarisation and positive for another, and that is the widest of several such stretches. But to count as hyperbolic it has to be larger in size than ε₂ in both, and no such range is 0.05 eV wide. Within that stretch it comes nearest at 4.01 eV, where ε is −0.98 + 17i along b and 0.98 + 17i nearly perpendicular to the bc plane."]}, "run_times": {"this_property": ["r²SCAN single point with independent-particle optics (7 atoms, 540 k-points, 74 empty bands, k·p interpolation between 270 of the k-points): 67 s on 16 vCPUs (Intel Xeon)."]}}